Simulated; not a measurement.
{"formula": "WFe2", "space_group": "P6_3/mmc", "property": "dilute substitutional solute", "of": {"solute": "Mn"}, "method": {"name": "r²SCAN supercell, relaxed in a fixed cell and corrected for its strain", "program": "dft", "known_error": "In pure non-magnetic metals, plain r²SCAN missed 22 measured heats of solution by 0.13 eV on average and up to 0.5, 32 changes of volume by 0.6 Å³ and up to 3.8, with transition metals' the worst, and 18 bindings with a vacancy by 0.07 eV and up to 0.2, and all three heats at saturation were 0.3 to 0.7 eV too high; no compound was checked; no magnet was checked in this functional."}, "notes": ["One atom of Mn took the place of one of W or Fe in a ferromagnetic supercell of 96 atoms that repeats every 9.6 Å, and the atoms were relaxed in the fixed cell. Each of three unlike sites was calculated.", "An element's sites are numbered in the order in which the structure lists them.", "The values leave out spin–orbit coupling.", "The remaining notes are on the crystal's structure and ground state.", "r²SCAN puts the magnetic metals Cr, Fe and Co too low in energy beside many of their compounds, so one that has been made can seem unstable, most of all where that element is among its competing phases.", "r²SCAN can give a metal moments that are too large, or that the real one lacks, and can choose the wrong order."], "structure": {"cell": {"a": 4.785, "c": 7.806}, "sites": [["W", "4f", "1/3", "2/3", 0.06], ["Fe", "2a", 0, 0, 0], ["Fe", "6h", 0.8301, 0.6602, 0.25]], "relaxed_in": "r²SCAN", "starting_structure": "a calculated one from the Materials Project"}, "values": {"replaces": "W", "heat_of_solution_from_its_element_eV": -0.16, "chemical_potential_of_the_replaced_atom_for_that_heat_from_its_element_eV": 0.0, "heat_of_solution_at_saturation_eV": -0.16, "change_of_volume_Å3_per_solute_atom": -1.0, "solute_moment_μB": 3.6}, "ground_state": {"method": "r²SCAN", "program": "dft", "energy_above_hull_meV_per_atom": 133, "magnetic_order": "ferromagnetic"}, "notes_on_the_results": {"notes": ["Its heat of solution on W is −0.16 eV, counted from antiferromagnetic δ-Mn (space group Im-3m, lower in r²SCAN than its usual form), so dissolving it gives off heat. By these energies the host lies above a mixture of other phases, and so can't grow in equilibrium. The conditions that those would set stand in for its growth, with a chemical potential, counted from the element at 0 K, of 0.00 eV for W. The heat would be 0.18 eV on Fe2 and 0.24 eV on Fe1. None of the compounds of Mn that were calculated would form first in that growth, so the heat at saturation is the same. With little or no cost even then, it may dissolve far beyond the dilute limit, or form a compound that isn't listed. The host lies 133 meV per atom above its competing phases of other formulas, and is taken as level with them for the chemical potentials, which is a convention: setting them by the host and some of those phases could move a heat by many times that much.", "With the Mn on W, relaxing moves the nearest atoms: 12 Fe by 0.01 Å inwards; 4 W by 0.01 Å outwards. The Mn ends 0.02 Å off the site, and as nearest neighbours has 12 Fe at 2.79 Å and 4 W at 2.93 Å. By the cell's stress and the host's bulk modulus, each atom of Mn would shrink the crystal by 1.0 Å³, or 8% of a mean atom's volume. The Mn has a moment of 3.61 μB, along the host's. It changes the crystal's net moment by +2.30 μB.", "On Fe2 the Mn would change the volume by +0.5 Å³, has a moment of 2.47 μB along the host's, and has 6 Fe at 2.36 to 2.45 Å and 6 W at 2.76 to 2.80 Å. On Fe1 it would change the volume by +0.9 Å³, has a moment of 2.72 μB along the host's, and has 6 Fe at 2.43 Å and 6 W at 2.79 Å.", "No site between the atoms was calculated. Each cell was relaxed again after the Mn had been pushed 0.3 Å off its place, so that no symmetry could hold it. That gained no more than 0.02 eV. A lower form may still have been missed. Zero-point motion and the entropy of vibrations are left out."]}, "run_times": {"this_property": ["Choice of a supercell: 2 s on 16 vCPUs (AMD EPYC).", "r²SCAN single point (12 atoms, 1,152 k-points, spin-polarised): 43 s on 4 vCPUs (Intel Xeon 6975P-C).", "r²SCAN single point, 11 runs (spin-polarised): from 16 s (12 atoms, 1,152 k-points) to 14 min (96 atoms, 144 k-points) on 16 vCPUs (AMD EPYC), summing to 40 min.", "r²SCAN relaxation in a fixed cell, 9 runs (96 atoms, 18 k-points, spin-polarised): from 72 s (4 steps) to 8.8 min (5 steps) on 16 vCPUs (AMD EPYC), summing to 39 min.", "Together these used 21 vCPU-hours.", "Its runs, timed or not, include those on the perfect crystal, but not any shared ones behind its elements' energies and its competing phases."]}}